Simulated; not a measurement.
{"formula": "SmRu2", "space_group": "Fd-3m", "property": "relaxed structure and formation energy", "method": {"name": "r²SCAN", "program": "our DFT code", "known_error": "On compounds of trivalent lanthanides with 4f in the core in our tests, it missed measured volumes by 1.5% and five formation enthalpies by 0.1 eV per atom on average. Its competing phases and elements may have used any of our builds. Put on one zero, their energies agreed within 0.13 meV per atom in nine of ten, but about one magnetic run in fifty ended in another state."}, "notes": ["A learned potential took the relaxation's first steps, and DFT finished it. No distortion of lower symmetry was looked for, except any that an order of spins or orbitals brings, so the crystal may be unstable against one.", "The hull is built from a list of measured and predicted phases of these elements, in the same method. Most of those were relaxed by a learned potential and then loosely by DFT, which in a few left the potential's cell as it was.", "The states at the Fermi level are averaged over about 0.1 eV.", "A real form can lie above another if it is made at high pressure or temperature. DFT can also misrank two forms, as r²SCAN puts rutile above anatase, and hcp Co above bcc.", "Sm is calculated as trivalent, with its 4f electrons held in the core, so their moment and levels are left out. Its PAW file is pslibrary's, regenerated with an added f projector that was set by agreement with VASP."], "caution": "Some of these results are doubtful; see the notes after them.", "structure": {"origin_choice": 2, "cell": {"a": 7.575}, "sites": [["Sm", "8a", 0.125, 0.125, 0.125], ["Ru", "16d", 0.5, 0.5, 0.5]], "relaxed_in": "r²SCAN", "before_relaxation": {"source": "a measured one from the Crystallography Open Database", "space_group": "Fd-3m", "origin_choice": 2, "cell": {"a": 7.564}, "sites": [["Sm", "8a", 0.125, 0.125, 0.125], ["Ru", "16d", 0.5, 0.5, 0.5]]}}, "values": {"formation_energy_eV_per_atom": -0.21, "energy_above_hull_meV_per_atom": 23, "band_gap_eV": 0.0, "states_at_fermi_level_per_eV_per_atom": 0.88, "unenhanced_sommerfeld_coefficient_mJ_per_K2_per_mol_of_atoms": 2.08, "density_g_per_cm3": 10.77, "volume_Å3_per_atom": 18.11, "magnetic_order_without_4f_moments": "ferromagnetic", "kind_of_order_is_decided_in_this_method": false, "net_moment_without_4f_moments_μB_per_formula_unit": 0.32, "dimensions_of_bonding": 3, "is_polar": false, "nearest_neighbours_Å": {"Ru–Ru": 2.68, "Sm–Ru": 3.14}, "neighbours": {"Sm": "12 Ru at 3.14 Å and 4 Sm at 3.28 Å", "Ru": "6 Ru at 2.68 Å and 6 Sm at 3.14 Å [icosahedron]"}, "lowest_mixture_of_other_formulas": [{"formula": "Sm2Ru3", "space_group": "Cmce", "share_of_atoms": 0.833, "formation_energy_eV_per_atom": -0.218, "structure_is_from": "Alexandria"}, {"formula": "Ru", "share_of_atoms": 0.167}], "energy_above_that_mixture_meV_per_atom": -28}, "measured": ["Measured at an unlisted temperature: a = 7.564 Å (Zeitschrift für Metallkunde 75, 801, 1984; COD 1539326). The relaxed volume is 0.4% larger.", "Measured: volume 18.03 Å³/atom (diffraction).", "Measured: volume 18.15 Å³/atom (diffraction)."], "notes_on_the_results": {"notes": ["The formation energy is relative to rhombohedral Sm (with weak antiferromagnetic 5d moments in r²SCAN; another order or stacking of that metal may lie slightly lower) and hcp Ru.", "The crystal lies 23 meV per atom above another structure of this formula, one from the Materials Project in space group P6_3/mmc. That structure has a formation energy of −0.233 eV per atom and 18.1 Å³ per atom, and is listed with 12 atoms in its primitive cell. On its own mesh of k-points, that structure's gap is zero in r²SCAN. The Materials Project or the COD lists a sample in that space group.", "The relaxed crystal is itself among the listed phases, one from the Materials Project, and the Materials Project or the COD lists a sample in its space group.", "Formation energies here have false steps from one lanthanide to the next. The energy above the hull mostly cancels these steps. These calculations overstate the lanthanides' contraction.", "The magnetic order is undecided, since the lowest states are too close to rank with confidence. DFT often gives a metal weak moments, outside its 4f shells, that the real one lacks, so this one's may not be real. In the real crystal, ordered 4f spins can induce such weak moments, and set their order."]}, "run_times": {"relaxation_and_ground_state": ["Our DFT code, r²SCAN single point, 11 runs: from 6 s (6 atoms, 432 k-points, light settings) to 72 s (12 atoms, 216 k-points, spin-polarised, light settings) on 4 vCPUs (AMD EPYC), summing to 4.3 min.", "Our DFT code, r²SCAN single point (12 atoms, 512 k-points, spin-polarised): 48 s on 16 vCPUs (AMD EPYC).", "Our DFT code, r²SCAN relaxation (6 atoms, 7×7×7 k-mesh, spin-polarised, 4 steps): 12 s on 4 vCPUs (AMD EPYC).", "Our DFT code, r²SCAN single point with band energies (6 atoms, 1,024 k-points, bands at 72 k-points, spin-polarised): 17 s on 4 vCPUs (AMD EPYC).", "Together these used 32 vCPU-minutes."]}}